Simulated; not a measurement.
{"formula": "CdSb2S4", "space_group": "C2/m", "property": "orbital make-up of the electronic states", "method": {"name": "r²SCAN+rVV10, with Löwdin's projections of the states", "program": "our DFT code", "known_error": "In our tests on 61 crystals, our DFT code and VASP agreed within 0.05 eV on a centre and 1 point on a share nine times in ten, but another choice of orbitals often changes a share by 10 to 60% of itself, and typically moves a centre by 0.1 eV, or by 0.3 for an early metal's d and 0.7 for a metal's p."}, "notes": ["Our DFT code projects the states on free atoms' orbitals, made orthogonal by Löwdin's method, and our own script averages over energy, so counts and shares are approximate.", "A shell's centre is the mean energy of the middle 80% of its filled states, over all its element's atoms, and its marks are the means around their 10% and 90% points. Its count includes its share of the bonds, so a formally empty shell has one too.", "In our tests against measurement (in arXiv:1505.05245 and arXiv:2007.11150), r²SCAN put the d states of Zn and Cd 1.6 to 3.2 eV too high.", "Energies are from the valence-band top, and states are counted down to −17 eV. A shell may have gaps between its marks, so its centre is a mean and needn't be a level. Weight in a distant band can pull a mark far out, and the centre too.", "The shares of the highest filled and the lowest empty state are means over any states that are degenerate with them. Those within 0.3 eV can differ, since a flatter band nearby can outweigh that state.", "The rest of the states lies in shells that aren't named, such as most elements' outer s, or in no orbital, as between the atoms. Most metals' empty p shells aren't projected on, so their neighbours' counts and shares take in part of that weight.", "These states are calculated without spin–orbit coupling, which would split Sb 5p.", "The remaining notes are on the crystal's structure and ground state.", "The gap in r²SCAN+rVV10 is typically 20 to 30% too narrow, by our tests."], "structure": {"cell": {"a": 12.883, "b": 3.851, "c": 7.93, "beta": 106.68}, "sites": [["Cd", "2a", 0, 0, 0], ["Sb", "4i", 0.2474, 0, 0.7591], ["S", "4i", 0.1415, 0, 0.3225], ["S", "4i", 0.3706, 0, 0.0646]], "relaxed_in": "r²SCAN+rVV10", "starting_structure": "a calculated one from the Alexandria database"}, "values": {"filled_shells": {"Cd 4d": {"electrons_per_atom": 10.0, "centre_eV": -7.95, "lower_mark_eV": -8.3, "upper_mark_eV": -7.5}, "Sb 5s": {"electrons_per_atom": 1.9, "centre_eV": -8.12, "lower_mark_eV": -13.6, "upper_mark_eV": -1.1}, "Sb 5p": {"electrons_per_atom": 2.4, "centre_eV": null, "lower_mark_eV": null, "upper_mark_eV": -1.5}, "S 3p": {"electrons_per_atom": 4.7, "centre_eV": -2.59, "lower_mark_eV": -5.8, "upper_mark_eV": -0.7}}, "shares_within_0.3_eV_of_the_valence_band_top_percent": {"S 3p": 76, "Sb 5s": 13, "Sb 5p": 7, "Cd 4d": 2, "the rest": 2}, "shares_within_0.3_eV_of_the_conduction_band_bottom_percent": {"Sb 5p": 61, "S 3p": 17, "Sb 5s": 4, "the rest": 19}, "shares_of_the_highest_filled_state_percent": {"S 3p": 76, "Sb 5s": 16, "Sb 5p": 5, "Cd 4d": 2, "the rest": 2}, "shares_of_the_lowest_empty_state_percent": {"Sb 5p": 65, "S 3p": 14, "Sb 5s": 4, "the rest": 17}}, "ground_state": {"method": "r²SCAN+rVV10", "program": "our DFT code", "energy_above_hull_meV_per_atom": 26, "magnetic_order": "none"}, "notes_on_the_results": {"notes": ["Part of Sb 5p lies far down, among the s bands, which pull its lower mark down to −12.3 eV, and can pull its centre too, which comes out at −4.37 eV, so neither is given as a value."]}, "run_times": {"this_property": ["Our DFT code, r²SCAN+rVV10 single point with density of states (7 atoms, 196 k-points, 1,800-point k-mesh for the density of states): 22 s on 16 vCPUs (Intel Xeon)."]}}